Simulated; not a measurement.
{"material": "amorphous Ti₀.₈Ga₀.₂O₁.₉ on GaN", "family": "amorphous insulators on GaN and silicon carbide", "design": {"channel": "GaN", "host": "Ti", "guest": "Ga", "share": 0.2, "nitrogen": 0}, "what": "band alignment of amorphous Ti₀.₈Ga₀.₂O₁.₉ on GaN(0001)", "method": "The line-up is the mean of 10 stacks in r²SCAN, and the insulator's edges are the median of 6 vibrating cells in dielectric-dependent PBE0. All were quenched with the learned potential PET-MAD. The channel's edges are HSE06's, with spin–orbit coupling. The code is our DFT code, but for the channel's lattice and spin–orbit shift and the permittivity, which are VASP's. The interfaces are abrupt, with no interlayer. A stack has a gap if r²SCAN gives it over 0.3 eV at its one k-point. The others are averaged in, and the barriers are unsound if they are the majority. VASP is version 6.6.1, in our patched build r9 for the channel, and our patched build r10 for the permittivity. Stacks and cells of the glass are tested by their structures, with limits of our own, and those that fail are left out of the means. A stack fails if no chain of bonds leads through its insulator, if it holds a molecule of N₂, or if it partly crystallised. A cell of the glass fails for either of the last two reasons, and also counts as partly crystallised if neighbouring cations' bond-order vectors q₆ overlap by over 0.5 on average. One with a bond between two anions is also run in r²SCAN on 2×2×2 k-points, and fails unless it has a gap of at least 0.5 eV there. Any that fail several tests are counted under only one. The method's own check against measurements was made without these tests. In 4 of the 6 cells of the glass that count, the conduction edge passes over a different number of empty levels in the snapshot than at rest, so its shift with the vibrations is partly a change of level. PET-MAD gives forces in two ways, as the gradient of its energy and by a quicker direct prediction, which needn't agree with it. The glass alone was quenched with the gradient. The stacks, and the glasses in the method's own check against measurements, were quenched with the direct forces. On average, the middles of the stacks' films are 94% as dense as the glass. The optical permittivity is from r²SCAN in VASP.", "check_against_measurements": {"summary": "Barriers for holes were compared with 18 photoemission values from three groups, mostly of simple oxides on GaN. A change of insulator within one group's values was 0.63 eV off, against 1.03 eV for predicting no change, but among the metal oxides alone it was hardly better than predicting no change. Barriers for electrons failed the same check (1.6 eV off, no better than no change), and oxynitrides, the interface's own dipole and the other properties are unchecked.", "properties": {"barrier for holes": {"bar": "missed, with an error in a change of 0.63 eV, where 0.5 was allowed and predicting no change gives 1.03", "least_change_taken_as_resolved": "0.65 eV"}}, "failed": {"barrier for electrons": "an error in a change of 1.63 eV, against a bar of 0.50 and 1.60 for predicting no change"}}, "known_limit": "Against 12 measured cases on GaN and SiC, ten of this method's conduction edges were within about 0.8 eV, as often high as low. MgO's was about 3 eV too low, and that of an oxide of Al and Ti 1.5 eV too high. So a change in the barrier for electrons between insulators was no better than predicting none.", "caveats": ["By our own rule, a cell is partly crystallised if its cations' strongest Bragg peak is over half a perfect crystal's. Glassy ones have 0.15 to 0.4 of it, and some lie between.", "The hybrid's gaps of these glasses can miss those of real films by about 2 eV either way. Silica's is 9.9 eV against a measured 8.9 (Afanas'ev and Stesmans, 2000), and MgO's barriers on GaN are 2.3 eV for holes and 0.1 for electrons, against a measured 1.2 and 2.8 (Supardan and colleagues, 2019)."], "against_photoemission": "This very pair wasn't compared. In the check's TiO₂ on GaN, the insulator's conduction edge over the channel's valence edge is 0.53 eV above one group's measured value, and the barrier for holes is 0.34 eV above one group's measured value. This design may miss by another amount.", "percent_of_stacks_with_a_gap": 100.0, "channel_gap_ev": 3.154, "values": {"electron_barrier_ev": 0.668, "hole_barrier_ev": 1.066, "insulator_gap_ev": 4.888, "density_g_cm3": 3.468, "optical_permittivity": 4.238}, "standard_errors_of_sampling": {"electron_barrier_ev": 0.11, "hole_barrier_ev": 0.078, "insulator_gap_ev": 0.119, "density_g_cm3": 0.065, "optical_permittivity": 0.09}, "tests_of_the_structures": {"stacks": {"calculated": 10, "passed": 10}, "cells_of_the_glass": {"calculated": 6, "passed": 6}}, "definitions": "The barrier for holes is the channel's valence edge less the insulator's, and that for electrons is the insulator's conduction edge less the channel's. By our own rule, the glass's valence edge passes over one filled level for every 20 anions, which in oxides usually puts it 0.2 to 0.7 eV under the highest, and with nitrogen can put it further. Its conduction edge passes over up to as many empty levels that are spread over fewer than ten atoms.", "run_times": ["r²SCAN and HSE06 on the channel's crystal in our DFT code (4 atoms): 11 s on 16 vCPUs (Intel Xeon).", "melt and quench of the insulator on the channel with PET-MAD, 10 runs (293 atoms): 1,425 to 4,630 s each on 16 vCPUs (AMD EPYC).", "r²SCAN relaxation of the stack in our DFT code, 10 runs (383 atoms): 348 to 1,400 s each on 16 vCPUs (AMD EPYC, Intel Xeon).", "melt, quench and vibrations of the glass with PET-MAD, on its energy's gradient, 6 runs (116 atoms): 4,272 to 4,612 s each on 4 vCPUs (AMD EPYC).", "r²SCAN relaxation of the glass in our DFT code, 6 runs (116 atoms): 158 to 660 s each on 16 vCPUs (AMD EPYC).", "levels of the glass in our DFT code, once with HSE06 and twice with dielectric-dependent PBE0, 6 runs (116 atoms): 365 to 1,112 s each on 16 vCPUs (AMD EPYC, Intel Xeon)."]}